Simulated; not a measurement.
{"formula": "Li4PtRuO6", "space_group": "C2", "property": "Bader charges", "method": {"name": "r²SCAN, with Bader's analysis of the density", "program": "our DFT code", "known_error": "In our tests on over 100 crystals, our DFT code's and VASP's mean charges of an element differed by 0.01 e in the median, and by about 0.3 e at most, in perchlorates, where our DFT code's match a calculation with all the electrons."}, "notes": ["A Bader charge is not an oxidation state: in a salt it's usually smaller, and in an alloy it also counts how the atoms share the space.", "Our own script averages the atoms' charges, and gives any maximum of the density on a bond between two like atoms of a non-metal or metalloid to those atoms.", "The values leave out spin–orbit coupling.", "The remaining notes are on the crystal's structure and ground state.", "The magnetic orders were compared without spin–orbit coupling, which is strong on Ru, and can change which is lowest.", "r²SCAN can choose the wrong magnetic order, or give one to a crystal that really has none."], "caution": "The crystal's structure or ground state is in some doubt; see the notes after the results.", "structure": {"cell": {"a": 5.178, "b": 8.81, "c": 5.112, "beta": 110.05}, "sites": [["Li", "2a", 0, 0, 0], ["Li", "2a", 0, 0.3188, 0], ["Li", "2a", 0, 0.6594, 0], ["Li", "2b", 0, 0.1573, 0.5], ["Pt", "2b", 0, 0.8242, 0.5], ["Ru", "2b", 0, 0.4924, 0.5], ["O", "4c", 0.2363, 0.6566, 0.7418], ["O", "4c", 0.2495, 0.4868, 0.2675], ["O", "4c", 0.2497, 0.8347, 0.2688]], "relaxed_in": "r²SCAN", "starting_structure": "a calculated one from the Open Quantum Materials Database"}, "values": {"mean_charges_e": {"Li": 0.91, "Pt": 1.52, "Ru": 1.8, "O": -1.16}, "mean_basin_volumes_Å3": {"Li": 2.9, "Pt": 12.2, "Ru": 10.5, "O": 12.5}}, "ground_state": {"method": "r²SCAN", "program": "our DFT code", "energy_above_hull_meV_per_atom": 42, "magnetic_order": "antiferromagnetic", "kind_of_order_is_decided_in_this_method": false}, "notes_on_the_results": {"notes": ["The remaining notes are on the crystal's structure and ground state.", "The magnetic order is undecided, since the lowest states are too close to rank with confidence.", "The gap depends on the order: in r²SCAN and on the same k-points, another state, with a net moment of 2.0 μB per formula unit, has a gap that is 0.11 eV narrower.", "Without a U, the gap in r²SCAN of a compound with moments on an open d shell can be several times too narrow."]}, "run_times": {"this_property": ["Our DFT code, r²SCAN single point with Bader charges (24 atoms, 196 k-points, spin-polarised): 50 s on 16 vCPUs (Intel Xeon)."]}}